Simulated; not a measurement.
{"formula": "Sr5Ca4Mg2", "space_group": "Pbam", "property": "electric field gradients and quadrupole couplings", "method": {"name": "r²SCAN", "program": "dft", "known_error": "In our tests on 74 crystals, 83 quadrupole couplings of various elements lay typically 10% from the measured ones, and within 25% four times in five, though small ones can be far off."}, "notes": ["The gradients are for atoms at rest. Vzz is the tensor's principal value of largest size. A coupling is the size of eQVzz/h, for the isotope's tabulated quadrupole moment Q (Stone, IAEA, INDC(NDS)-0833, 2021). A site's number counts its element's sites in the structure's order."], "caution": "Some of these results are doubtful; see the notes after them.", "structure": {"cell": {"a": 10.296, "b": 22.957, "c": 4.219}, "sites": [["Sr", "2a", 0, 0, 0], ["Sr", "4g", 0.1286, 0.4231, 0], ["Sr", "4g", 0.2356, 0.2243, 0], ["Ca", "4h", 0.0682, 0.847, 0.5], ["Ca", "4h", 0.2085, 0.5751, 0.5], ["Mg", "4h", 0.0162, 0.3054, 0.5]], "relaxed_in": "r²SCAN", "starting_structure": "a calculated one from the Alexandria database"}, "values": {"sites": {"Sr1": {"Vzz_1e21_V_per_m2": -1.03, "asymmetry": 0.19, "isotope": "87Sr", "quadrupole_coupling_size_MHz": 7.63, "highest_NQR_line_MHz": 1.27}, "Sr2": {"Vzz_1e21_V_per_m2": -1.69, "asymmetry": 0.22, "isotope": "87Sr", "quadrupole_coupling_size_MHz": 12.5, "highest_NQR_line_MHz": 2.08}, "Sr3": {"Vzz_1e21_V_per_m2": 1.71, "asymmetry": 0.52, "isotope": "87Sr", "quadrupole_coupling_size_MHz": 12.6, "highest_NQR_line_MHz": 2.05}, "Ca1": {"Vzz_1e21_V_per_m2": 0.64, "asymmetry": 0.84, "isotope": "43Ca", "quadrupole_coupling_size_MHz": 0.635, "highest_NQR_line_MHz": 0.126}, "Ca2": {"Vzz_1e21_V_per_m2": -0.59, "asymmetry": 0.19, "isotope": "43Ca", "quadrupole_coupling_size_MHz": 0.579, "highest_NQR_line_MHz": 0.124}, "Mg": {"Vzz_1e21_V_per_m2": 0.78, "asymmetry": 0.26, "Vzz_axis": "along c", "isotope": "25Mg", "quadrupole_coupling_size_MHz": 3.75, "highest_NQR_line_MHz": 1.11}}}, "ground_state": {"method": "r²SCAN", "program": "dft", "energy_above_hull_meV_per_atom": 47, "magnetic_order": "none", "kind_of_order_is_decided_in_this_method": false}, "notes_on_the_results": {"notes": ["At Sr1, Sr2, Sr3, Ca1 and Ca2, a coarser mesh of k-points may change the gradient by up to a quarter, or by 0.04 × 10²¹ V/m² where it is small.", "Where the asymmetry is near 1, Vzz's sign and axis say little.", "The remaining notes are on the crystal's structure and ground state.", "No moments are counted, by the atomic spheres and the net moment, but the run that gives the ground state's energy is spin-polarised, which the real crystal may not be. Its spin density's absolute value adds up to 0.39 μB per atom. Other results here may be for a state without spin. A rougher run with a net moment of 2 μB held in the primitive cell lay 11.3 meV per atom lower, so a state with moments probably lies lower."]}, "run_times": {"this_property": ["r²SCAN single point with electric field gradients, 2 runs (22 atoms): 43 s (96 k-points) and 47 s (200 k-points) on 16 vCPUs (Intel Xeon)."]}}